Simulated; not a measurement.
{"formula": "C9H15F6N3O3PRe", "space_group": "P2_1", "property": "relaxed structure and formation energy", "method": {"name": "r²SCAN+rVV10", "program": "dft", "known_error": "On molecular and organic crystals with hydrogen in our tests, none with a Hubbard U, it put 14 formation energies 0.1 eV per atom below their measured enthalpies, and made volumes 5% too small, on average. Its competing phases and elements may have used any of our builds. Put on one zero, their energies agreed within 0.13 meV per atom in nine of ten, but about one magnetic run in fifty ended in another state."}, "notes": ["The values with spin–orbit coupling rest on a further run, with no atom moved. All the others leave it out.", "The hull is built from a list of measured and predicted phases of these elements, in the same method. Most of those were relaxed by a learned potential and then loosely by DFT, which in a few left the potential's cell as it was.", "In our tests the cohesive energies of 22 transition metals missed by 0.4 eV per atom on average, and a compound carries its elements' errors in proportion.", "The formation energy leaves out zero-point energy, which matters with so much hydrogen, and in our tests those of compounds rich in N–H bonds lay 0.06 to 0.19 eV per atom below their measured enthalpies.", "The cohesive energy is relative to free atoms, and not to free molecules.", "An organic compound can lie far above the hull and still keep, since its bonds change only over high barriers.", "The groups are judged by their atoms' distances, and leave out bonds to metals.", "A label such as N1 counts that element's sites, in the structure's order.", "Our list of phases has no other structure of this formula, so none was compared.", "In a crystal of molecules, the gap in r²SCAN+rVV10 was typically 35 to 45% narrower than by G₀W₀ in our tests.", "With spin–orbit coupling a gap in r²SCAN+rVV10 is usually too narrow, so it needn't be nearer the real one than the gap without."], "caution": "Some of these results are doubtful; see the notes after them.", "values": {"formation_energy_eV_per_atom": -0.834, "energy_above_hull_meV_per_atom": 167, "cohesive_energy_eV_per_atom": 4.63, "band_gap_eV": 4.37, "gap_is_direct": true, "least_direct_gap_eV": 4.37, "density_g_per_cm3": 2.5, "volume_Å3_per_atom": 9.5, "magnetic_order": "none", "formation_energy_with_spin_orbit_eV_per_atom": -0.831, "band_gap_with_spin_orbit_eV": 4.15, "least_direct_gap_with_spin_orbit_eV": 4.15, "covalent_groups_of_non_metals_per_formula_unit": {"C6H15N3": 1, "CO": 3, "PF6": 1}, "dimensions_of_bonding": 0, "is_polar": true, "nearest_neighbours_Å": {"N–H": 1.02, "H–C": 1.09, "C–O": 1.16, "P–F": 1.61, "Re–C": 1.9}, "neighbours": {"N1, N2 and N3": "1 H at 1.02 Å, 2 C at 1.49 to 1.50 Å (C–N–C 112 to 113°) and 1 Re at 2.20 to 2.22 Å", "H1, H2, H3, H4, H5, H6, H8, H10, H12, H13, H14 and H15": "1 C at 1.09 Å", "H7 and H9": "1 N at 1.02 Å, facing 1 F at 2.06 to 2.10 Å (N–H···F 146 to 151°)", "H11": "1 N at 1.02 Å, facing 1 F at 1.86 Å (N–H···F 152°)", "Re": "3 C (1 at 1.90 and 2 at 1.91 Å) and 3 N (1 at 2.20 and 2 at 2.22 Å) [ReC₃N₃ octahedron, uneven bonds, angles 77 to 98°]", "C1, C2, C3, C4, C6 and C8": "2 H at 1.09 Å (107 to 109° apart), 1 N at 1.49 to 1.50 Å and 1 C at 1.51 to 1.52 Å (N–C–C 109 to 111°)", "C5, C7 and C9": "1 O at 1.16 Å and 1 Re at 1.90 to 1.91 Å (O–C–Re 177 to 178°)", "P": "6 F (2 at 1.61, 2 at 1.62 and 2 at 1.63 Å)", "O1, O2 and O3": "1 C at 1.16 Å", "F1, F2, F3, F4, F5 and F6": "1 P at 1.61 to 1.63 Å"}, "lowest_mixture_of_other_formulas": [{"formula": "NH4HF2", "space_group": "Pmna", "share_of_atoms": 0.437, "formation_energy_eV_per_atom": -1.183, "structure_is_from": "the Materials Project"}, {"formula": "NH4HPO3F", "space_group": "P-1", "share_of_atoms": 0.234, "formation_energy_eV_per_atom": -1.442, "structure_is_from": "the Materials Project"}, {"formula": "C", "share_of_atoms": 0.227}, {"formula": "PNH3F5", "space_group": "P2_1/c", "share_of_atoms": 0.03, "formation_energy_eV_per_atom": -1.989, "structure_is_from": "the Materials Project"}, {"formula": "Re2C", "space_group": "P6_3/mmc", "share_of_atoms": 0.03, "formation_energy_eV_per_atom": -0.104, "structure_is_from": "the Materials Project"}, {"formula": "(H3O)PF6", "space_group": "P-1", "share_of_atoms": 0.022, "formation_energy_eV_per_atom": -2.203, "structure_is_by_analogy": true}, {"formula": "ReO2", "space_group": "Pbcn", "share_of_atoms": 0.02, "formation_energy_eV_per_atom": -1.69, "structure_is_from": "the Materials Project"}], "energy_above_that_mixture_meV_per_atom": 167}, "structure": {"cell": {"a": 8.107, "b": 12.148, "c": 8.188, "beta": 116.43}, "sites": [["N", "2a", 0.0969, 0, 0.2544], ["N", "2a", 0.1633, 0.5021, 0.6162], ["N", "2a", 0.1922, 0.3544, 0.8829], ["H", "2a", 0.0083, 0.2411, 0.9138], ["H", "2a", 0.0179, 0.1334, 0.4942], ["H", "2a", 0.0433, 0.7734, 0.3125], ["H", "2a", 0.057, 0.024, 0.6505], ["H", "2a", 0.0529, 0.3486, 0.496], ["H", "2a", 0.1095, 0.9143, 0.0393], ["H", "2a", 0.1686, 0.0609, 0.2296], ["H", "2a", 0.19, 0.9089, 0.4991], ["H", "2a", 0.2562, 0.5462, 0.5913], ["H", "2a", 0.2724, 0.8682, 0.2567], ["H", "2a", 0.2744, 0.3237, 1.0086], ["H", "2a", 0.2662, 0.2322, 0.7397], ["H", "2a", 0.2708, 0.3767, 0.5102], ["H", "2a", 0.2952, 0.0375, 0.5253], ["H", "2a", 0.4242, 0.3408, 0.836], ["Re", "2a", 0.2022, 0.5356, 0.8971], ["C", "2a", 0.003, 0.3083, 0.8231], ["C", "2a", 0.0229, 0.0439, 0.5091], ["C", "2a", 0.1304, 0.8963, 0.1776], ["C", "2a", 0.1639, 0.9947, 0.4569], ["C", "2a", 0.1867, 0.6919, 0.8686], ["C", "2a", 0.1879, 0.3832, 0.5839], ["C", "2a", 0.2036, 0.5445, 0.1299], ["C", "2a", 0.2778, 0.3211, 0.763], ["C", "2a", 0.4648, 0.5435, 0.0126], ["P", "2a", 0.4751, 0.2225, 0.3675], ["O", "2a", 0.1739, 0.7863, 0.8454], ["O", "2a", 0.1996, 0.5457, 0.2697], ["O", "2a", 0.3755, 0.0449, 0.9171], ["F", "2a", 0.2505, 0.2228, 0.2735], ["F", "2a", 0.3027, 0.7201, 0.5442], ["F", "2a", 0.4671, 0.2357, 0.1672], ["F", "2a", 0.4712, 0.0893, 0.344], ["F", "2a", 0.4765, 0.3541, 0.3873], ["F", "2a", 0.4818, 0.2082, 0.5655]], "relaxed_in": "r²SCAN+rVV10", "before_relaxation": {"source": "a measured one from the Crystallography Open Database", "space_group": "P2_1", "cell": {"a": 8.186, "b": 12.525, "c": 8.332, "beta": 117.08}, "sites": [["N", "2a", 0.095, 0, 0.2576], ["N", "2a", 0.166, 0.5057, 0.6202], ["N", "2a", 0.1946, 0.3601, 0.879], ["H", "2a", 0.0115, 0.2538, 0.8965], ["H", "2a", 0.0254, 0.1244, 0.4992], ["H", "2a", 0.0375, 0.784, 0.3073], ["H", "2a", 0.0498, 0.0265, 0.6325], ["H", "2a", 0.0734, 0.358, 0.5058], ["H", "2a", 0.1118, 0.909, 0.0607], ["H", "2a", 0.1501, 0.0512, 0.236], ["H", "2a", 0.1848, 0.9208, 0.5004], ["H", "2a", 0.2393, 0.5473, 0.6043], ["H", "2a", 0.256, 0.8735, 0.2606], ["H", "2a", 0.2615, 0.3267, 0.9757], ["H", "2a", 0.2668, 0.251, 0.7386], ["H", "2a", 0.2725, 0.3865, 0.5251], ["H", "2a", 0.2802, 0.0352, 0.5203], ["H", "2a", 0.4154, 0.3444, 0.8266], ["Re", "2a", 0.201, 0.535, 0.8955], ["C", "2a", 0.006, 0.3132, 0.8158], ["C", "2a", 0.0215, 0.0457, 0.5073], ["C", "2a", 0.1285, 0.8978, 0.1848], ["C", "2a", 0.1627, 0.9959, 0.4589], ["C", "2a", 0.188, 0.688, 0.8755], ["C", "2a", 0.1934, 0.3906, 0.5862], ["C", "2a", 0.2004, 0.5438, 0.1252], ["C", "2a", 0.2824, 0.3286, 0.7632], ["C", "2a", 0.4646, 0.546, 0.0175], ["P", "2a", 0.4714, 0.2228, 0.3645], ["O", "2a", 0.1786, 0.7802, 0.8608], ["O", "2a", 0.1956, 0.5477, 0.2617], ["O", "2a", 0.3769, 0.0495, 0.9068], ["F", "2a", 0.2502, 0.222, 0.2749], ["F", "2a", 0.309, 0.7214, 0.5508], ["F", "2a", 0.4591, 0.2333, 0.1672], ["F", "2a", 0.4703, 0.0942, 0.3465], ["F", "2a", 0.4716, 0.35, 0.3796], ["F", "2a", 0.4828, 0.2117, 0.5596]]}}, "measured": ["Measured at 90 K: a = 8.186 Å, b = 12.525 Å, c = 8.332 Å and β = 117.08° (Inorganic Chemistry, 2010; COD 4315773). The relaxed volume is 5.1% smaller. In the measured cell, the relaxed fractional coordinates put every atom but H within 0.15 Å of its measured place, and every H within 0.25 Å. A measured place of H is often rough, above all where it was found with X-rays, which hardly see H and put it too near the atom that it is bonded to."], "notes_on_the_results": {"notes": ["DFT reaches this structure both by itself and after a learned potential has taken the relaxation's first steps. No distortion of lower symmetry was looked for, except any that an order of spins or orbitals brings, so the crystal may be unstable against one.", "Its volume ends 5% smaller than in the measured structure from which it began. The calculation leaves out thermal and zero-point expansion.", "The strongest bonds, judged by their lengths, form separate ReC₉O₃N₃H₁₅ and PF₆ groups, and the shortest contact between those is H–F at 1.86 Å. Between atoms other than H it is N–F at 2.80 Å.", "The formation energy is relative to N₂ molecules, H₂ molecules, hcp Re, graphite, black P (measured enthalpies usually start from red P or else from white P, which lies higher), O₂ molecules and F₂ molecules.", "No moments survive from a start with parallel spins.", "The band gap is direct, at Γ. The conduction bands are as low at the zone-boundary point k = (0, 0, 0.5), to within 0.01 eV. Here k is in the reciprocal axes of the conventional cell.", "Its band edges weren't searched for again with spin–orbit coupling, so its gap with that may be too wide."]}, "run_times": {"relaxation_and_ground_state": ["The learned potential PET-MAD, first guess at the structure, which DFT may not use (76 atoms): 46 s on 4 vCPUs (AMD EPYC).", "r²SCAN+rVV10 single point, 3 runs (76 atoms): from 22 s (12 k-points) to 40 s (16 k-points, spin-polarised) on 16 vCPUs (Intel Xeon), summing to 1.7 min.", "r²SCAN+rVV10 relaxation, 4 runs (76 atoms): from 33 s (12 k-points, 5 steps) to 57 s (16 k-points, 9 steps) on 16 vCPUs (Intel Xeon), summing to 3.0 min.", "r²SCAN+rVV10 single point with band energies, 2 runs (76 atoms, 20 k-points): 67 s (bands at 27 k-points) and 85 s (bands at 68 k-points) on 16 vCPUs (Intel Xeon).", "r²SCAN+rVV10+SOC single point with band energies (76 atoms, 12 k-points, bands at 12 k-points): 1.7 min on 16 vCPUs (Intel Xeon).", "Together these used 2.4 vCPU-hours."]}}